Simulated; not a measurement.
{"formula": "Zr4AsP3", "space_group": "R-3m", "property": "relaxed structure and formation energy", "method": {"name": "r²SCAN", "program": "dft", "known_error": "On compounds other than oxides and halides in our tests, it missed measured formation enthalpies by 0.06 eV per atom and volumes by 1.6% on average. Its competing phases and elements may have used any of our builds. Put on one zero, their energies agreed within 0.13 meV per atom in nine of ten, but about one magnetic run in fifty ended in another state."}, "notes": ["A learned potential took the relaxation's first steps, and DFT finished it. No distortion of lower symmetry was looked for, except any that an order of spins or orbitals brings, so the crystal may be unstable against one.", "The hull is built from a list of measured and predicted phases of these elements, in the same method. Most of those were relaxed by a learned potential and then loosely by DFT, which in a few left the potential's cell as it was.", "In our tests the cohesive energies of 22 transition metals missed by 0.4 eV per atom on average, and a compound carries its elements' errors in proportion.", "The states at the Fermi level are averaged over about 0.1 eV.", "A label such as Zr1 counts that element's sites, in the structure's order.", "Our list of phases has no other structure of this formula, so none was compared."], "structure": {"cell": {"a": 3.763, "c": 37.122}, "sites": [["Zr", "6c", 0, 0, 0.1243], ["Zr", "6c", 0, 0, 0.3793], ["As", "3a", 0, 0, 0], ["P", "3b", 0, 0, 0.5], ["P", "6c", 0, 0, 0.2486]], "relaxed_in": "r²SCAN", "before_relaxation": {"source": "a calculated one from the Alexandria database", "space_group": "R-3m", "cell": {"a": 3.765, "c": 37.355}, "sites": [["Zr", "6c", 0, 0, 0.124], ["Zr", "6c", 0, 0, 0.3797], ["As", "3a", 0, 0, 0], ["P", "3b", 0, 0, 0.5], ["P", "6c", 0, 0, 0.2485]]}}, "values": {"formation_energy_eV_per_atom": -1.464, "energy_above_hull_meV_per_atom": 65, "cohesive_energy_eV_per_atom": 5.94, "band_gap_eV": 0.0, "states_at_fermi_level_per_eV_per_atom": 0.43, "unenhanced_sommerfeld_coefficient_mJ_per_K2_per_mol_of_atoms": 1.02, "density_g_per_cm3": 5.83, "volume_Å3_per_atom": 18.96, "magnetic_order": "none", "dimensions_of_bonding": 3, "is_polar": false, "nearest_neighbours_Å": {"Zr–P": 2.61, "Zr–As": 2.76}, "neighbours": {"Zr1": "6 P (3 at 2.62 and 3 at 2.68 Å) and 12 Zr (3 at 3.63, 6 at 3.76 and 3 at 3.82 Å) [ZrP₆ octahedron]", "Zr2": "3 P at 2.61 Å, 3 As at 2.76 Å and 9 Zr (3 at 3.63 and 6 at 3.76 Å) [ZrP₃As₃ octahedron, angles 86 to 92°]", "As": "6 Zr at 2.76 Å", "P1": "6 Zr at 2.68 Å", "P2": "6 Zr (3 at 2.61 and 3 at 2.62 Å)"}, "lowest_mixture_of_other_formulas": [{"formula": "ZrP", "space_group": "P6_3/mmc", "share_of_atoms": 0.5, "formation_energy_eV_per_atom": -1.557, "structure_is_from": "the Materials Project"}, {"formula": "Zr2AsP", "space_group": "P6_3/mmc", "share_of_atoms": 0.5, "formation_energy_eV_per_atom": -1.499, "structure_is_by_analogy": true}], "energy_above_that_mixture_meV_per_atom": 65}, "notes_on_the_results": {"notes": ["Through its 6 P, Zr1 shares edges with 12 Zr, and corners with 6 Zr (Zr–P–Zr 179 to 180°). Through its 3 As and 3 P, Zr2 shares edges with 12 Zr, and corners with 6 Zr (Zr–P/As–Zr 179 to 180°).", "The formation energy is relative to ω-Zr (lower in r²SCAN than its usual form), black As (not its usual form) and black P (measured enthalpies usually start from red P or else from white P, which lies higher).", "No lower state came from starting with parallel spins."]}, "run_times": {"relaxation_and_ground_state": ["The learned potential PET-MAD, first guess at the structure, which DFT may not use (8 atoms): 11 s on 4 vCPUs (AMD EPYC).", "r²SCAN single point, 5 runs (8 atoms): from 6 s (256 k-points, light settings) to 13 s (256 k-points, spin-polarised, light settings) on 4 vCPUs (AMD EPYC), summing to 52 s.", "r²SCAN relaxation (8 atoms, 256 k-points, 5 steps): 13 s on 4 vCPUs (AMD EPYC).", "r²SCAN single point with band energies (8 atoms, 432 k-points, bands at 160 k-points): 6 s on 16 vCPUs (AMD EPYC).", "Together these used 6.7 vCPU-minutes."]}}